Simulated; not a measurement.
{"formula": "C11H10Cu2I2N2S", "space_group": "P-1", "property": "band gap", "method": {"name": "HSE06, without phonons or spin–orbit coupling, but for the values that name the coupling", "program": "dft", "known_error": "In our tests on 80 compounds of Cu or Ag, HSE06 missed the measured gap by 0.35 eV on average, and was usually too narrow."}, "notes": ["HSE06's band edges were sought on its k-mesh, at points where the ground state's bands lie at or near their edges, and where its own levels pointed to a narrower gap. So a place that symmetry doesn't fix is usually taken from those bands, and is only rough.", "The change that spin–orbit coupling makes to the gap is from HSE06 made self-consistent with it.", "Coordinates of k are in the reciprocal axes of the conventional cell.", "The remaining notes are on the crystal's structure and ground state.", "r²SCAN binds monovalent Cu in halides too weakly against divalent Cu and the metal, by 0.3 to 0.5 eV for each Cu atom in our tests against measurement. So it makes the real CuCl, CuBr and CuI unstable, and halides with less Cu too stable."], "values": {"band_gap_eV": 2.78, "gap_type": "indirect, but nearly direct", "valence_top_at": "near k = (0.17, 0, 0)", "conduction_bottom_at": "zone-boundary point k = (0, 0, 0.5)", "least_direct_gap_eV": 2.79, "least_direct_gap_at": "zone-boundary point k = (0, 0.5, 0)", "band_gap_with_spin_orbit_eV": 2.71, "least_direct_gap_with_spin_orbit_eV": 2.73}, "structure": {"cell": {"a": 7.62, "b": 8.358, "c": 11.757, "alpha": 93.45, "beta": 91.34, "gamma": 109.84}, "sites": [["N", "2i", 0.1274, 0.4238, 0.3769], ["N", "2i", 0.2003, 0.22, 0.1219], ["H", "2i", 0.0173, 0.297, 0.0259], ["H", "2i", 0.0209, 0.1927, 0.4487], ["H", "2i", 0.0929, 0.888, 0.2863], ["H", "2i", 0.1167, 0.3822, 0.7706], ["H", "2i", 0.2057, 0.6509, 0.2997], ["H", "2i", 0.2273, 0.1561, 0.7989], ["H", "2i", 0.2631, 0.9471, 0.9321], ["H", "2i", 0.3068, 0.856, 0.6078], ["H", "2i", 0.4131, 0.0735, 0.3179], ["H", "2i", 0.4937, 0.0875, 0.1757], ["Cu", "2i", 0.3916, 0.4476, 0.4122], ["Cu", "2i", 0.4302, 0.4095, 0.0804], ["C", "2i", 0.0155, 0.715, 0.5991], ["C", "2i", 0.0283, 0.2005, 0.0805], ["C", "2i", 0.0704, 0.9719, 0.2251], ["C", "2i", 0.0872, 0.541, 0.3181], ["C", "2i", 0.092, 0.4769, 0.7199], ["C", "2i", 0.1064, 0.0512, 0.8212], ["C", "2i", 0.1275, 0.9344, 0.8945], ["C", "2i", 0.1994, 0.7423, 0.6319], ["C", "2i", 0.2212, 0.1073, 0.1936], ["C", "2i", 0.239, 0.6212, 0.6943], ["C", "2i", 0.4156, 0.1348, 0.2383], ["S", "2i", 0.4671, 0.6352, 0.7374], ["I", "2i", 0.3738, 0.6939, 0.0658], ["I", "2i", 0.3974, 0.2275, 0.563]], "relaxed_in": "r²SCAN+rVV10", "starting_structure": "a measured one from the Crystallography Open Database"}, "ground_state": {"method": "r²SCAN+rVV10", "program": "dft", "energy_above_hull_meV_per_atom": 224, "band_gap_eV": 1.75, "band_gap_with_spin_orbit_eV": 1.71, "magnetic_order": "none"}, "notes_on_the_results": {"notes": ["At their nearest, the two edges' k-points lie 0.30 Å⁻¹ apart."]}, "run_times": {"this_property": ["HSE06 single point with band energies, 2 runs (56 atoms): 33 s (8 k-points, bands at 2 k-points) and 44 s (18 k-points, bands at 7 k-points) on 32 vCPUs (AMD EPYC).", "HSE06+SOC single point with band energies (56 atoms, 8 k-points, bands at 2 k-points): 3.3 min on 32 vCPUs (AMD EPYC).", "Together these used 2.4 vCPU-hours."]}}